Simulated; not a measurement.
{"formula": "La2Ni3Si", "space_group": "P6_3/mmc", "property": "optical response and colour of a metal", "method": {"name": "r²SCAN", "program": "dft", "known_error": "In our tests on 21 metals, its reflectance near 633 nm missed the measured one by 4 percentage points in the median, but by 19 to 28 in copper, TiN and AuAl₂, and in an earlier test by 38 in VN."}, "notes": ["The spectrum is that of independent particles, without local fields or spin–orbit coupling. The free electrons' damping isn't calculated, but taken as 0.1 eV. The transitions between bands are smeared by 0.1 eV, and their lifetimes, which would smooth peaks and dips, are left out.", "A reflectance is a flat surface's at normal incidence, and the colour is that of its mirror reflection in daylight. They and ε are means over polarisations. The film is free-standing and has that mean ε, and the sunlight is AM1.5G. The sphere is far smaller than the wavelength, and a value for a range is a mean over photon energy.", "r²SCAN misplaces the f levels of La, so the transitions from or to them are unreliable.", "The lowest plasmon is taken as the first energy at which ε₁ rises through zero with an ε₂ under 2, or under 5 if that zero is sharp. The strongest peak of energy loss can lie far higher. Over 8 eV ε₁ often grazes zero, so the plasmon can be many eV wide, and another zero could have counted. Its energy hasn't been tested against measurement."], "values": {"unscreened_plasma_energy_of_free_electrons_eV": 2.24, "least_unscreened_plasma_energy_over_polarisations_eV": 2.01, "polarisation_of_plasmon_and_onset": "along c", "lowest_plasmon_eV": 13.63, "interband_onset_eV": null, "reflectance_percent": {"450 nm": 57, "550 nm": 58, "633 nm": 59, "650 nm": 59}, "permittivity_at_633_nm": {"ε1": 1.3, "ε2": 30}, "interband_ε2": {"0.5 eV": 66, "0.75 eV": 62, "1 eV": 38, "1.25 eV": 29, "1.5 eV": 30, "2 eV": 28, "3 eV": 15, "5 eV": 9.4}, "colour_CIELAB": {"L*": 81, "a*": -1, "b*": 1, "C*": 2}, "sunlight_absorbed_by_an_opaque_piece_percent": 41, "daylight_through_a_10_nm_film_percent": 17, "width_of_hyperbolic_range_eV": 0.0, "absorption_of_a_small_sphere_in_water_um2_per_um3": {"400 to 700 nm": 13, "700 to 1350 nm": 4.1}, "mean_interband_ε2_from_800_to_2500_nm": 44}, "structure": {"cell": {"a": 5.41, "c": 8.078}, "sites": [["La", "4f", "1/3", "2/3", 0.0547], ["Ni", "6h", 0.8434, 0.6868, 0.25], ["Si", "2a", 0, 0, 0]], "relaxed_in": "r²SCAN", "starting_structure": "a calculated one from the Alexandria database"}, "ground_state": {"method": "r²SCAN", "program": "dft", "energy_above_hull_meV_per_atom": 78, "magnetic_order": "none"}, "notes_on_the_results": {"notes": ["The free electrons' plasma energy is 2.24 eV (2.0 across c and 2.6 along c). The plasmon is given for light polarised along c, where the crystal conducts best. That polarisation's ε₁ first rises through zero at 0.79 eV, but with an ε₂ of 43 that is too damped to count as a plasmon. The lowest zero that is sharp, or has little loss, is the plasmon at 13.63 eV.", "For light polarised along c, the ε₂ of the transitions between bands is already over 1 at 0.3 eV, the lowest energy that is looked at, so no onset is given. A clear window, in which it stays under 1 just above the plasmon, is looked for only where the plasmon lies under 5 eV.", "At 633 nm, by axis, ε is −0.21 + 27i across c and 4.3 + 34i along c.", "The absorption of a small sphere of it in water has no strong, clear peak between 0.5 and 5 eV, but rises to 57 μm² per μm³ by 5 eV. The sphere's plasmon needs ε₁ near −3.5 and a small ε₂.", "From 0.3 eV, the lowest energy that is looked at, to 0.75 eV, ε₁ is negative for one polarisation and positive for another, and that is the widest of several such stretches. But to count as hyperbolic it has to be larger in size than ε₂ in both, and no such range is 0.05 eV wide. Within that stretch it comes nearest at 0.31 eV, where ε is 18 + 76i across c and −27 + 126i along c."]}, "run_times": {"this_property": ["r²SCAN single point with independent-particle optics (12 atoms, 384 k-points, 221 bands, k·p interpolation between the k-points): 4.6 min on 4 vCPUs (Intel Xeon)."]}}